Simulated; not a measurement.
{"formula": "Ag2GaAlSe4", "space_group": "I-4", "property": "point defect", "of": {"defect": "Al on Ga's site"}, "method": {"name": "HSE06 supercell at one k-point, with the atoms held where r²SCAN+rVV10 left them after a search in PBEsol, and corrected for its size", "program": "VASP 6.6.1, with our DFT code for the band gap and the permittivities, and pydefect 0.10.1 for the correction", "known_error": "This sort of defect wasn't checked systematically, but donors' levels deeper than 0.1 eV were 0.3 eV from measured ones on average, and anion vacancies' 0.5 eV."}, "notes": ["Charges from +2 to −2 were calculated, in a supercell of 48 atoms whose images lie 10.9 Å apart. There, at one mean-value k-point, away from Γ, VASP relaxed 15 defect structures with PBEsol, and then, with r²SCAN+rVV10, the best at each charge that the defect held. A relaxation stops, often at its first step in the second functional, once it is predicted to gain under 4 meV more in the first or 8 meV in the second, and that gain is counted. One that runs out of steps may have up to 50 meV left. The size correction (after Kumagai and Oba) uses a static permittivity of 9.2 to 9.4 by axis.", "VASP then ran HSE06 on one of the defect's structures and on the perfect cell, with the atoms held. Those are the states that were stable in r²SCAN or might become so, and the hybrid hasn't tested any other charge. The valence-band top is the perfect cell's highest level, moved by r²SCAN's step from its k-point to the true top, and the gap of 1.9 eV is HSE06's by our DFT code.", "An electron that might trap itself beside it wasn't sought. Only the nearest neighbours are listed, so longer bonds may be left out.", "The remaining notes are on the crystal's structure and ground state.", "r²SCAN+rVV10 puts Cu's and Ag's filled d levels too high, so such a compound's gap is typically 0.6 to 1.1 eV too narrow, and can close."], "values": {"host_band_gap_eV": 1.88, "stable_charges": [0], "transition_levels": []}, "structure": {"cell": {"a": 5.985, "c": 10.886}, "sites": [["Ag", "2a", 0, 0, 0], ["Ag", "2c", 0, 0.5, 0.25], ["Ga", "2b", 0, 0, 0.5], ["Al", "2d", 0, 0.5, 0.75], ["Se", "8g", 0.2163, 0.2509, 0.6259]], "relaxed_in": "r²SCAN+rVV10", "starting_structure": "a calculated one from the Open Quantum Materials Database"}, "ground_state": {"method": "r²SCAN+rVV10", "program": "our DFT code", "energy_above_hull_meV_per_atom": 1, "magnetic_order": "none"}, "notes_on_the_results": {"notes": ["The defect is neutral at every Fermi level, with no level found in the gap. No positive state was found to be stable in the gap. No negative state was found to be stable in the gap.", "Counting from the valence-band top, the study from r²SCAN+rVV10's energies, in the same gap, has no level in the gap.", "At a charge of 0, it has 4 Se at 2.39 Å, where Ga had 4 Se at 2.41 Å."]}, "run_times": {"this_property": ["Our DFT code, r²SCAN single point, 2 runs (8 atoms): 8 s (4×4×4 k-mesh) and 15 s (200 k-points) on 4 vCPUs (AMD EPYC).", "Our DFT code, r²SCAN single point with band energies, 3 runs (8 atoms): from 9 s (4×4×4 k-mesh, bands at 3 k-points) to 21 s (4×4×4 k-mesh, bands at 62 k-points) on 4 vCPUs (AMD EPYC), summing to 40 s.", "Our DFT code, HSE06 single point with band energies (8 atoms, 75 k-points, bands at 2 k-points): 57 s on 16 vCPUs (AMD EPYC).", "Our DFT code, r²SCAN DFPT Γ-point phonons, permittivity and Born charges with their ground state (8 atoms, 128 k-points, further k-points of its own for the field's response): 78 s on 16 vCPUs (AMD EPYC).", "pydefect, finite-size charge corrections, 12 runs: 2 to 4 s each on 4 vCPUs, summing to 27 s.", "Its runs, timed or not, include those on the perfect crystal, and the semilocal search for the defect's structures."]}}